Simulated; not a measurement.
{"formula": "Ga2Ti2O7", "space_group": "P2_1/c", "property": "Seebeck coefficient against doping and temperature", "of": {"carriers": "holes"}, "method": {"name": "Boltzmann equation at a constant relaxation time, on HSE06's bands with spin–orbit coupling, as our own script fitted them to its levels and r²SCAN's", "program": "The DFT code and BoltzTraP2 26.3.1", "known_error": "In our only tests with gaps over 1 eV in r²SCAN, on three oxides and TiCoSb, whose gaps reach 2.2 eV, it fell short of all 14 measured coefficients, typically by a third. Our checks add no k-points between the lines that a note describes, so a value can occasionally be off by several times what they show, above all where many bands cross near an edge, as in a supercell."}, "notes": ["Each mass is that of one parabolic band with as many holes and the same conductivity or Seebeck coefficient.", "The values without an axis are for grains of all orientations side by side. In so low a symmetry the axes are the conductivity's principal ones, which are found anew at each doping and temperature.", "While one sign of carrier conducts, the coefficient depends on how the relaxation time changes with energy, and not on its length. The second set of values has scattering in proportion to the density of states, which in doped crystals missed measurements by more, nearly always falling short, and sometimes had the wrong sign.", "The highest power factor is sought among the dopings of 10¹⁷ to 10²¹ per cm³ that give the coefficient the carriers' own sign, and leave the Fermi level within 0.5 eV of the gap.", "Doping only moves the Fermi level in the static crystal's bands, which is crude at 10²¹ per cm³. Phonon drag and polarons are left out, and whether the crystal can be so doped or so heated isn't calculated.", "The remaining notes are on the crystal's structure and ground state.", "In a wide-gap oxide of Ti, V, Nb, Ta, Mo or W, the gap in r²SCAN is typically 0 to 15% below the measured edge of absorption, by our tests."], "structure": {"cell": {"a": 5.208, "b": 9.813, "c": 5.453, "beta": 98.59}, "sites": [["Ga", "4e", 0.3328, 0.187, 0.6557], ["Ti", "4e", 0.1673, 0.6167, 0.3273], ["O", "2a", 0, 0, 0], ["O", "4e", 0.0962, 0.2239, 0.3457], ["O", "4e", 0.3093, 0.001, 0.647], ["O", "4e", 0.431, 0.7172, 0.5244]], "relaxed_in": "r²SCAN", "starting_structure": "a calculated one from the Alexandria database"}, "values": {"net_doping_per_cm3": [1e+18, 1e+19, 1e+20, 1e+21], "seebeck_coefficient_microvolt_per_K": {"300 K": [600, 403, 213, 73], "600 K": [698, 500, 304, 132], "900 K": [752, 553, 356, 170]}, "seebeck_coefficient_with_scattering_by_density_of_states_microvolt_per_K": {"300 K": [549, 351, 164, 30], "600 K": [634, 436, 241, 68], "900 K": [685, 487, 290, 104]}, "seebeck_coefficient_by_axis_microvolt_per_K": {"best conducting": {"300 K": [604, 406, 216, 78], "600 K": [706, 507, 312, 141], "900 K": [761, 563, 366, 179]}, "second": {"300 K": [594, 397, 207, null], "600 K": [682, 484, 288, null], "900 K": [729, 530, 333, null]}, "third": {"300 K": [597, 399, 209, 61], "600 K": [683, 485, 289, 111], "900 K": [739, 540, 344, 160]}}, "conductivity_over_relaxation_time_1e18_per_ohm_m_s": {"300 K": [0.017, 0.17, 1.6, 14], "600 K": [0.015, 0.15, 1.5, 13], "900 K": [0.012, 0.12, 1.2, 11]}, "conductivity_over_relaxation_time_by_axis_1e18_per_ohm_m_s": {"best conducting": {"300 K": [0.032, 0.32, 3.1, 29], "600 K": [0.029, 0.29, 2.9, 27], "900 K": [0.025, 0.25, 2.5, 23]}, "second": {"300 K": [0.015, 0.15, 1.5, 12], "600 K": [0.012, 0.12, 1.2, null], "900 K": [0.0093, 0.093, 0.91, null]}, "third": {"300 K": [0.0034, 0.034, 0.33, 2.6], "600 K": [0.0028, 0.028, 0.27, 2.2], "900 K": [0.0021, 0.021, 0.21, 1.7]}}, "fermi_level_below_the_valence_band_top_eV": {"300 K": [-0.12, -0.06, 0.01, 0.14], "600 K": [-0.29, -0.17, -0.05, 0.11], "900 K": [-0.5, -0.32, -0.13, 0.07]}, "conductivity_mass_in_electron_masses": {"300 K": [1.7, 1.7, 1.7, 1.9], "600 K": [1.9, 1.9, 1.9, 2.2], "900 K": [2.3, 2.3, 2.3, 2.6]}, "seebeck_mass_in_electron_masses": {"300 K": [2.3, 2.3, 2.3, 2.5], "600 K": [2.4, 2.4, 2.4, 2.5], "900 K": [2.5, 2.5, 2.5, 2.5]}, "highest_power_factor_over_relaxation_time_1e10_W_per_m_K2_s": {"300 K": 8.7, "600 K": 22, "900 K": 31}, "doping_at_that_power_factor_per_cm3": {"300 K": 3e+20, "600 K": 8e+20, "900 K": 1e+21}, "seebeck_coefficient_at_that_power_factor_microvolt_per_K": {"300 K": 127, "600 K": 149, "900 K": 173}, "gap_of_these_bands_eV": 5.02}, "ground_state": {"method": "r²SCAN", "program": "dft", "energy_above_hull_meV_per_atom": 97, "magnetic_order": "none"}, "notes_on_the_results": {"notes": ["The bands are r²SCAN's, corrected by a fit to HSE06's own levels at 39 k-points. Near the edges the fit misses a point that is left out of it by about 2 meV, on average.", "The bands have a gap of 5.02 eV, against a gap of 3.76 eV in r²SCAN with spin–orbit coupling.", "Within 0.3 eV of their top, the valence bands have maxima at Γ (one valley).", "The sums count the calculated bands' states within 1.2 eV of the band edges, with BoltzTraP2's limit on the Fermi function's argument (fd._FD_XMAX) set to 60. For the second set, our script finds the mean squared velocity at each energy in bins of 0.005 meV, on up to eight randomly shifted k-meshes.", "BoltzTraP2 interpolated the bands from 567 k-points that symmetry leaves distinct, and misses further points near the edges by about 1 meV. The crystal's lattice planes lie up to 9.8 Å apart, so each k-point near a band edge was put on a line of 12 across the zone, at right angles to those planes. As a check, the sums were repeated with lines of half as many, and with a Fourier series that is smoother from one line to the next, each time with other random shifts. That changes the given tables of Seebeck coefficients and conductivities by 5% or less, with a coefficient's size taken as at least 86 μV/K and at most 500. Any that it changes by over 5%, or doesn't give, is null, as is an axis's coefficient wherever its conductivity is. So is any mass or power factor that rests on one, or itself changes by over 10%, or whose best doping isn't settled."]}, "run_times": {"this_property": ["r²SCAN+SOC single point with band energies, 6 runs (22 atoms, 40 k-points): from 16 s (bands at 9 k-points) to 42 s (bands at 67 k-points) on 16 vCPUs (AMD EPYC), summing to 2.9 min.", "Gaussian-process model of a hybrid's correction to the bands, 3 runs: 2 to 3 s each on 4 vCPUs, summing to 7 s.", "HSE06+SOC single point with band energies, 4 runs (22 atoms, 20 k-points, light settings): from 81 s to 98 s (both of those: bands at 9 k-points) on 32 vCPUs (AMD EPYC), summing to 5.9 min.", "r²SCAN+SOC single point with band energies, 5 runs (22 atoms, 40 k-points): from 84 s (bands at 70 k-points) to 3.0 min (bands at 71 k-points) on 16 vCPUs (Intel Xeon), summing to 9.5 min.", "BoltzTraP2, band interpolation and Boltzmann transport, 3 runs (22 atoms, 19 bands): from 27 s to 30 s (both of those: 567 irreducible k-points) on 4 vCPUs (AMD EPYC), summing to 87 s.", "BoltzTraP2, band interpolation and search for valleys (22 atoms, 19 bands, 220 irreducible k-points): 3 s on 4 vCPUs (AMD EPYC).", "Together these used 6.6 vCPU-hours."]}}